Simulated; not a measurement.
{"formula": "Cs3AcAs2O6", "space_group": "P-3m1", "property": "refractive index and optical absorption", "method": {"name": "r²SCAN by independent particles, moved to HSE06's gap, without excitons, local fields, phonons or spin–orbit coupling", "program": "dft", "known_error": "In our tests on 54 crystals with direct gaps over 1.2 eV, it missed the refractive index measured below the gap by 3% on average, while Abbe numbers were about a quarter too high, and absorption near the edge was often only half the measured."}, "notes": ["The remaining notes are on the crystal's structure and ground state.", "The gap in r²SCAN is typically 20 to 30% too narrow, by our tests."], "values": {"refractive_index_at_long_wavelengths": 1.81, "electronic_permittivity": 3.27, "refractive_index_at_589_nm": 1.85, "refractive_index_at_589_nm_by_polarisation": {"across c": 1.87, "along c": 1.8}, "birefringence_at_long_wavelengths": 0.059, "birefringence_at_589_nm": 0.065, "abbe_number": 30, "onset_of_direct_absorption_at_1_per_μm_eV": 4.64, "onset_above_band_gap_eV": 0.09, "onset_of_direct_absorption_at_10_per_μm_eV": 4.73, "direct_absorption_at_589_nm_per_μm": 0, "efficiency_of_an_ideal_solar_cell_0.5_μm_thick_by_direct_absorption_percent": 0.0}, "structure": {"cell": {"a": 6.299, "c": 7.921}, "sites": [["Cs", "1a", 0, 0, 0], ["Cs", "2d", "1/3", "2/3", 0.3168], ["Ac", "1b", 0, 0, 0.5], ["As", "2d", "1/3", "2/3", 0.7796], ["O", "6i", 0.188, 0.812, 0.6803]], "relaxed_in": "r²SCAN", "starting_structure": "a calculated one from the Alexandria database"}, "ground_state": {"method": "r²SCAN", "program": "dft", "energy_above_hull_meV_per_atom": 0, "magnetic_order": "none"}, "notes_on_the_results": {"notes": ["Every transition is moved up by 0.73 eV, which makes the least direct gap 4.63 eV, as in HSE06. The band gap in HSE06 is 4.55 eV, and without phonons nothing is absorbed between the two.", "The transition across r²SCAN's least direct gap, at Γ, is allowed: its Kane energy 2|p|²/m is 1.44 eV, as a mean over polarisations (2.2 across c and 0.00 along c). That is summed over the 2 transitions within about 0.03 eV of the lowest.", "The polarisations' onsets lie close together: their spread, from where one reaches 1 per μm to where all do, is 0.05 eV.", "Up to 12 eV, the mean ε₂, smoothed by 0.1 eV, has peaks of 2.2 at 5.0 eV, 1.7 at 5.8 eV, 2.9 at 7.8 eV and 3.8 at 9.3 eV.", "The onsets share the error of HSE06's gap. In our tests on crystals other than halides to which it gave 4 to 6 eV, HSE06 missed 14 measured band gaps by 0.4 eV on average, nearly always too narrow, and 28 edges of absorption by as much, either way."]}, "run_times": {"this_property": ["HSE06 single point with band energies (12 atoms, 18 k-points, bands at 3 k-points): 61 s on 16 vCPUs (Intel Xeon).", "r²SCAN single point with independent-particle optics, 2 runs (12 atoms, 100 k-points): 24 s (1 k-point for the optics, 39 empty bands) and 16 min (64 empty bands, k·p interpolation between the k-points) on 4 vCPUs (Intel Xeon).", "Together these used 82 vCPU-minutes."]}}